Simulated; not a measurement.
{"formula": "Ba(XeF2)5(AsF6)2", "space_group": "Fmmm", "property": "infrared spectrum", "method": {"name": "r²SCAN, from the harmonic vibrations at Γ and the Born charges", "program": "dft", "known_error": "In our tests of r²SCAN on 200 measured infrared and Raman lines of 41 crystals, half of the frequencies were within 1.6% and nine in ten within 7%, soft ones worst, but no intensity was compared with a measurement."}, "notes": ["By symmetry, the optical modes are 10Ag + 8B1g + 7B2g + 8B3g, seen in Raman spectra alone; 15B1u + 15B2u + 15B3u, seen in infrared spectra alone; and 9Au, seen in neither.", "Only a few kinds of bond are examined in naming a mode's motion, so it may also stretch others.", "The lines are at their harmonic, transverse frequencies. Stability away from Γ wasn't calculated. Intensities are areas, averaged over directions and for a mole of the formula as it's written. A relative one has the largest as 100, and is null where symmetry forbids the line. Brackets give the direction of the field that is absorbed. Only the main shares of the kinetic energy are given.", "The values leave out spin–orbit coupling.", "The remaining notes are on the crystal's structure and ground state.", "The gap of a halide in r²SCAN is typically 25 to 35% too narrow, by our tests."], "caution": "Some of these results are doubtful; see the notes after them.", "structure": {"cell": {"a": 11.845, "b": 13.784, "c": 13.551}, "sites": [["Ba", "4a", 0, 0, 0], ["As", "8d", 0.25, 0, 0.25], ["Xe", "4b", 0, 0, 0.5], ["Xe", "8c", 0, 0.25, 0.25], ["Xe", "8e", 0.25, 0.25, 0], ["F", "8h", 0, 0.3543, 0], ["F", "16m", 0, 0.1772, 0.1209], ["F", "16n", 0.1295, 0, 0.1749], ["F", "16o", 0.189, 0.1139, 0], ["F", "32p", 0.1889, 0.0892, 0.3228]], "relaxed_in": "r²SCAN", "starting_structure": "a measured one from the Crystallography Open Database"}, "values": {"infrared_active_lines": 45, "strongest_line_cm-1": 523, "its_intensity_km_per_mol": 882, "total_intensity_km_per_mol": 6290, "highest_polar_longitudinal_frequency_cm-1": 718, "lines": [{"frequency_cm-1": 9, "symmetry": "B3g", "relative_intensity": null, "raman_active": true, "kinetic_energy": "F 100%"}, {"frequency_cm-1": 23, "symmetry": "B1u (∥ c)", "relative_intensity": 0, "raman_active": false, "kinetic_energy": "Xe 66%, F 27%", "motion": "shifts XeF₂ groups"}, {"frequency_cm-1": 27, "symmetry": "B2u (∥ b)", "relative_intensity": 0, "raman_active": false, "kinetic_energy": "Xe 72%, F 26%", "motion": "shifts XeF₂ groups"}, {"frequency_cm-1": 30, "symmetry": "B1g", "relative_intensity": null, "raman_active": true, "kinetic_energy": "F 100%", "motion": "turns AsF₆ groups"}, {"frequency_cm-1": 34, "symmetry": "B3u (∥ a)", "relative_intensity": 0, "raman_active": false, "kinetic_energy": "Xe 50%, F 34%", "motion": "shifts XeF₂ groups"}, {"frequency_cm-1": 35, "symmetry": "Au", "relative_intensity": null, "raman_active": false, "kinetic_energy": "F 41%, Xe 39%, As 20%"}, {"frequency_cm-1": 37, "symmetry": "B2u (∥ b)", "relative_intensity": 2, "raman_active": false, "kinetic_energy": "Xe 53%, Ba 31%", "motion": "shifts XeF₂ groups"}, {"frequency_cm-1": 40, "symmetry": "B1u (∥ c)", "relative_intensity": 0, "raman_active": false, "kinetic_energy": "Xe 44%, F 38%, As 18%"}, {"frequency_cm-1": 40, "symmetry": "B3u (∥ a)", "relative_intensity": 0, "raman_active": false, "kinetic_energy": "Xe 47%, F 31%", "motion": "shifts XeF₂ groups"}, {"frequency_cm-1": 41, "symmetry": "B1u (∥ c)", "relative_intensity": 0, "raman_active": false, "kinetic_energy": "Xe 56%, F 30%", "motion": "shifts XeF₂ groups"}, {"frequency_cm-1": 43, "symmetry": "B3g", "relative_intensity": null, "raman_active": true, "kinetic_energy": "F 100%", "motion": "turns AsF₆ groups"}, {"frequency_cm-1": 48, "symmetry": "Au", "relative_intensity": null, "raman_active": false, "kinetic_energy": "Xe 72%, F 23%", "motion": "shifts XeF₂ groups"}, {"frequency_cm-1": 51, "symmetry": "B3u (∥ a)", "relative_intensity": 3, "raman_active": false, "kinetic_energy": "Xe 59%, F 23%", "motion": "shifts XeF₂ groups"}, {"frequency_cm-1": 54, "symmetry": "B2u (∥ b)", "relative_intensity": 1, "raman_active": false, "kinetic_energy": "Xe 65%, F 26%", "motion": "shifts XeF₂ groups"}, {"frequency_cm-1": 59, "symmetry": "B1g", "relative_intensity": null, "raman_active": true, "kinetic_energy": "F 100%"}, {"frequency_cm-1": 65, "symmetry": "B3g", "relative_intensity": null, "raman_active": true, "kinetic_energy": "F 100%", "motion": "turns AsF₆ groups"}, {"frequency_cm-1": 65, "symmetry": "B1u (∥ c)", "relative_intensity": 3, "raman_active": false, "kinetic_energy": "Ba 56%, Xe 36%"}, {"frequency_cm-1": 66, "symmetry": "B2u (∥ b)", "relative_intensity": 2, "raman_active": false, "kinetic_energy": "Xe 63%, F 24%", "motion": "shifts XeF₂ groups"}, {"frequency_cm-1": 68, "symmetry": "B1u (∥ c)", "relative_intensity": 0, "raman_active": false, "kinetic_energy": "Xe 60%, F 29%", "motion": "shifts XeF₂ groups"}, {"frequency_cm-1": 68, "symmetry": "B2g", "relative_intensity": null, "raman_active": true, "kinetic_energy": "F 100%", "motion": "turns XeF₂ groups"}, {"frequency_cm-1": 71, "symmetry": "B3u (∥ a)", "relative_intensity": 0, "raman_active": false, "kinetic_energy": "Xe 73%, F 22%", "motion": "shifts XeF₂ groups"}, {"frequency_cm-1": 75, "symmetry": "B2u (∥ b)", "relative_intensity": 2, "raman_active": false, "kinetic_energy": "Xe 58%, F 30%", "motion": "shifts XeF₂ groups"}, {"frequency_cm-1": 76, "symmetry": "Au", "relative_intensity": null, "raman_active": false, "kinetic_energy": "Xe 57%, F 30%", "motion": "shifts XeF₂ groups"}, {"frequency_cm-1": 79, "symmetry": "B1g", "relative_intensity": null, "raman_active": true, "kinetic_energy": "F 100%", "motion": "turns XeF₂ groups"}, {"frequency_cm-1": 81, "symmetry": "Ag", "relative_intensity": null, "raman_active": true, "kinetic_energy": "F 100%", "motion": "turns AsF₆ groups"}, {"frequency_cm-1": 82, "symmetry": "B3u (∥ a)", "relative_intensity": 0, "raman_active": false, "kinetic_energy": "F 44%, Xe 29%, As 26%", "motion": "shifts AsF₆ groups"}, {"frequency_cm-1": 83, "symmetry": "B2g", "relative_intensity": null, "raman_active": true, "kinetic_energy": "F 100%", "motion": "turns AsF₆ groups"}, {"frequency_cm-1": 91, "symmetry": "B1g", "relative_intensity": null, "raman_active": true, "kinetic_energy": "F 100%", "motion": "turns XeF₂ groups"}, {"frequency_cm-1": 94, "symmetry": "B2u (∥ b)", "relative_intensity": 10, "raman_active": false, "kinetic_energy": "Ba 48%, Xe 41%"}, {"frequency_cm-1": 98, "symmetry": "B1u (∥ c)", "relative_intensity": 12, "raman_active": false, "kinetic_energy": "F 37%, Ba 28%, As 19%"}, {"frequency_cm-1": 109, "symmetry": "B3u (∥ a)", "relative_intensity": 8, "raman_active": false, "kinetic_energy": "Ba 63%, Xe 21%"}, {"frequency_cm-1": 114, "symmetry": "Ag", "relative_intensity": null, "raman_active": true, "kinetic_energy": "F 100%", "motion": "turns XeF₂ groups"}, {"frequency_cm-1": 121, "symmetry": "B3g", "relative_intensity": null, "raman_active": true, "kinetic_energy": "F 100%", "motion": "turns XeF₂ groups"}, {"frequency_cm-1": 134, "symmetry": "Ag", "relative_intensity": null, "raman_active": true, "kinetic_energy": "F 100%", "motion": "turns XeF₂ groups"}, {"frequency_cm-1": 135, "symmetry": "B3g", "relative_intensity": null, "raman_active": true, "kinetic_energy": "F 100%", "motion": "turns XeF₂ groups"}, {"frequency_cm-1": 140, "symmetry": "B1g", "relative_intensity": null, "raman_active": true, "kinetic_energy": "F 100%", "motion": "turns XeF₂ groups"}, {"frequency_cm-1": 142, "symmetry": "B2g", "relative_intensity": null, "raman_active": true, "kinetic_energy": "F 100%", "motion": "turns XeF₂ groups"}, {"frequency_cm-1": 202, "symmetry": "Au", "relative_intensity": null, "raman_active": false, "kinetic_energy": "F 80%, Xe 20%", "motion": "bends XeF₂ groups"}, {"frequency_cm-1": 203, "symmetry": "B3u (∥ a)", "relative_intensity": 18, "raman_active": false, "kinetic_energy": "F 79%, Xe 21%", "motion": "bends XeF₂ groups"}, {"frequency_cm-1": 205, "symmetry": "B1u (∥ c)", "relative_intensity": 5, "raman_active": false, "kinetic_energy": "F 78%, Xe 22%", "motion": "bends XeF₂ groups"}, {"frequency_cm-1": 217, "symmetry": "B2u (∥ b)", "relative_intensity": 11, "raman_active": false, "kinetic_energy": "F 88%", "motion": "bends XeF₂ groups"}, {"frequency_cm-1": 217, "symmetry": "Au", "relative_intensity": null, "raman_active": false, "kinetic_energy": "F 91%", "motion": "bends XeF₂ groups"}, {"frequency_cm-1": 217, "symmetry": "B3u (∥ a)", "relative_intensity": 6, "raman_active": false, "kinetic_energy": "F 83%, Xe 17%", "motion": "bends XeF₂ groups"}, {"frequency_cm-1": 223, "symmetry": "B2u (∥ b)", "relative_intensity": 0, "raman_active": false, "kinetic_energy": "F 86%", "motion": "bends XeF₂ groups"}, {"frequency_cm-1": 223, "symmetry": "B1u (∥ c)", "relative_intensity": 8, "raman_active": false, "kinetic_energy": "F 87%", "motion": "bends XeF₂ groups"}, {"frequency_cm-1": 225, "symmetry": "B1u (∥ c)", "relative_intensity": 5, "raman_active": false, "kinetic_energy": "F 85%", "motion": "bends XeF₂ groups"}, {"frequency_cm-1": 232, "symmetry": "B3u (∥ a)", "relative_intensity": 0, "raman_active": false, "kinetic_energy": "F 95%", "motion": "bends AsF₆ groups"}, {"frequency_cm-1": 238, "symmetry": "B3u (∥ a)", "relative_intensity": 2, "raman_active": false, "kinetic_energy": "F 91%", "motion": "bends XeF₂ groups"}, {"frequency_cm-1": 240, "symmetry": "B1u (∥ c)", "relative_intensity": 1, "raman_active": false, "kinetic_energy": "F 98%", "motion": "bends AsF₆ groups"}, {"frequency_cm-1": 241, "symmetry": "Au", "relative_intensity": null, "raman_active": false, "kinetic_energy": "F 100%", "motion": "bends AsF₆ groups"}, {"frequency_cm-1": 242, "symmetry": "B2u (∥ b)", "relative_intensity": 1, "raman_active": false, "kinetic_energy": "F 96%", "motion": "bends AsF₆ groups"}, {"frequency_cm-1": 245, "symmetry": "B2u (∥ b)", "relative_intensity": 0, "raman_active": false, "kinetic_energy": "F 98%", "motion": "bends AsF₆ groups"}, {"frequency_cm-1": 253, "symmetry": "Au", "relative_intensity": null, "raman_active": false, "kinetic_energy": "F 96%", "motion": "bends AsF₆ groups"}, {"frequency_cm-1": 355, "symmetry": "B2g", "relative_intensity": null, "raman_active": true, "kinetic_energy": "F 100%", "motion": "bends AsF₆ groups"}, {"frequency_cm-1": 355, "symmetry": "B1g", "relative_intensity": null, "raman_active": true, "kinetic_energy": "F 100%", "motion": "bends AsF₆ groups"}, {"frequency_cm-1": 357, "symmetry": "B3g", "relative_intensity": null, "raman_active": true, "kinetic_energy": "F 100%", "motion": "bends AsF₆ groups"}, {"frequency_cm-1": 357, "symmetry": "Ag", "relative_intensity": null, "raman_active": true, "kinetic_energy": "F 100%", "motion": "bends AsF₆ groups"}, {"frequency_cm-1": 360, "symmetry": "B2g", "relative_intensity": null, "raman_active": true, "kinetic_energy": "F 100%", "motion": "bends AsF₆ groups"}, {"frequency_cm-1": 362, "symmetry": "Ag", "relative_intensity": null, "raman_active": true, "kinetic_energy": "F 100%", "motion": "bends AsF₆ groups"}, {"frequency_cm-1": 375, "symmetry": "B3u (∥ a)", "relative_intensity": 2, "raman_active": false, "kinetic_energy": "F 69%, As 30%", "motion": "bends AsF₆ groups"}, {"frequency_cm-1": 379, "symmetry": "B1u (∥ c)", "relative_intensity": 16, "raman_active": false, "kinetic_energy": "F 70%, As 29%", "motion": "bends AsF₆ groups"}, {"frequency_cm-1": 381, "symmetry": "B2u (∥ b)", "relative_intensity": 37, "raman_active": false, "kinetic_energy": "F 69%, As 30%", "motion": "bends AsF₆ groups"}, {"frequency_cm-1": 384, "symmetry": "Au", "relative_intensity": null, "raman_active": false, "kinetic_energy": "F 70%, As 30%", "motion": "bends AsF₆ groups"}, {"frequency_cm-1": 388, "symmetry": "B3u (∥ a)", "relative_intensity": 22, "raman_active": false, "kinetic_energy": "F 66%, As 34%", "motion": "bends AsF₆ groups"}, {"frequency_cm-1": 395, "symmetry": "B1u (∥ c)", "relative_intensity": 2, "raman_active": false, "kinetic_energy": "F 68%, As 31%", "motion": "bends AsF₆ groups"}, {"frequency_cm-1": 464, "symmetry": "B2u (∥ b)", "relative_intensity": 44, "raman_active": false, "kinetic_energy": "F 77%, Xe 23%", "motion": "stretches Xe–F antisymmetrically"}, {"frequency_cm-1": 480, "symmetry": "B1u (∥ c)", "relative_intensity": 81, "raman_active": false, "kinetic_energy": "F 76%, Xe 23%", "motion": "stretches Xe–F antisymmetrically"}, {"frequency_cm-1": 494, "symmetry": "B3g", "relative_intensity": null, "raman_active": true, "kinetic_energy": "F 100%", "motion": "stretches Xe–F symmetrically"}, {"frequency_cm-1": 497, "symmetry": "Ag", "relative_intensity": null, "raman_active": true, "kinetic_energy": "F 100%", "motion": "stretches Xe–F symmetrically"}, {"frequency_cm-1": 498, "symmetry": "B3u (∥ a)", "relative_intensity": 19, "raman_active": false, "kinetic_energy": "F 78%, Xe 22%", "motion": "stretches Xe–F antisymmetrically"}, {"frequency_cm-1": 502, "symmetry": "Ag", "relative_intensity": null, "raman_active": true, "kinetic_energy": "F 100%", "motion": "stretches Xe–F symmetrically"}, {"frequency_cm-1": 502, "symmetry": "B2u (∥ b)", "relative_intensity": 30, "raman_active": false, "kinetic_energy": "F 77%, Xe 23%", "motion": "stretches Xe–F antisymmetrically"}, {"frequency_cm-1": 507, "symmetry": "B1g", "relative_intensity": null, "raman_active": true, "kinetic_energy": "F 100%", "motion": "stretches Xe–F symmetrically"}, {"frequency_cm-1": 511, "symmetry": "Ag", "relative_intensity": null, "raman_active": true, "kinetic_energy": "F 100%", "motion": "stretches Xe–F symmetrically"}, {"frequency_cm-1": 523, "symmetry": "B2u (∥ b)", "relative_intensity": 100, "raman_active": false, "kinetic_energy": "F 77%, Xe 23%", "motion": "stretches Xe–F antisymmetrically"}, {"frequency_cm-1": 546, "symmetry": "B2g", "relative_intensity": null, "raman_active": true, "kinetic_energy": "F 100%", "motion": "stretches As–F antisymmetrically"}, {"frequency_cm-1": 567, "symmetry": "Ag", "relative_intensity": null, "raman_active": true, "kinetic_energy": "F 100%", "motion": "stretches As–F antisymmetrically"}, {"frequency_cm-1": 572, "symmetry": "B3g", "relative_intensity": null, "raman_active": true, "kinetic_energy": "F 100%", "motion": "stretches As–F antisymmetrically"}, {"frequency_cm-1": 573, "symmetry": "B1g", "relative_intensity": null, "raman_active": true, "kinetic_energy": "F 100%", "motion": "stretches As–F antisymmetrically"}, {"frequency_cm-1": 644, "symmetry": "B3u (∥ a)", "relative_intensity": 61, "raman_active": false, "kinetic_energy": "F 72%, As 28%", "motion": "stretches As–F antisymmetrically"}, {"frequency_cm-1": 658, "symmetry": "B1u (∥ c)", "relative_intensity": 54, "raman_active": false, "kinetic_energy": "F 70%, As 29%", "motion": "stretches As–F antisymmetrically"}, {"frequency_cm-1": 670, "symmetry": "B2g", "relative_intensity": null, "raman_active": true, "kinetic_energy": "F 100%", "motion": "stretches As–F symmetrically"}, {"frequency_cm-1": 670, "symmetry": "Ag", "relative_intensity": null, "raman_active": true, "kinetic_energy": "F 100%", "motion": "stretches As–F symmetrically"}, {"frequency_cm-1": 691, "symmetry": "B3u (∥ a)", "relative_intensity": 27, "raman_active": false, "kinetic_energy": "F 69%, As 30%", "motion": "stretches As–F antisymmetrically"}, {"frequency_cm-1": 692, "symmetry": "B1u (∥ c)", "relative_intensity": 40, "raman_active": false, "kinetic_energy": "F 69%, As 31%", "motion": "stretches As–F antisymmetrically"}, {"frequency_cm-1": 694, "symmetry": "B2u (∥ b)", "relative_intensity": 74, "raman_active": false, "kinetic_energy": "F 69%, As 30%", "motion": "stretches As–F antisymmetrically"}, {"frequency_cm-1": 694, "symmetry": "Au", "relative_intensity": null, "raman_active": false, "kinetic_energy": "F 69%, As 31%", "motion": "stretches As–F antisymmetrically"}]}, "ground_state": {"method": "r²SCAN", "program": "dft", "energy_above_hull_meV_per_atom": 0, "magnetic_order": "none"}, "notes_on_the_results": {"notes": ["The second strongest line, at 480 cm⁻¹, is 81% as strong as the strongest, so a small error could make them change places.", "The Born charges, as means over directions and each element's atoms, are 3.25 for Ba, 3.99 for As, 1.98 for Xe and −0.96 for F. A line's dipole needn't follow from the mean Born charges, since their principal values run from 1.03 to 3.80 for Xe and from −2.24 to −0.48 for F.", "The lowest vibration at Γ, at 9 cm⁻¹, is too near zero to tell whether the crystal would distort."]}, "run_times": {"this_property": ["r²SCAN DFPT Γ-point phonons, permittivity and Born charges with their ground state (30 atoms, 16 k-points, further k-points of its own for the field's response): 99 s on 16 vCPUs (Intel Xeon)."]}}